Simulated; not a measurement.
{"formula": "Fe2Te3S", "space_group": "Pm", "property": "relaxed structure and formation energy", "method": {"name": "r²SCAN", "program": "dft", "known_error": "On magnetic metals in our tests, it missed measured formation enthalpies by 0.08 eV per atom and volumes by 2% on average. Its competing phases and elements may have used any of our builds. Put on one zero, their energies agreed within 0.13 meV per atom in nine of ten, but about one magnetic run in fifty ended in another state."}, "notes": ["A learned potential took the relaxation's first steps, and DFT finished it. No distortion of lower symmetry was looked for, except any that an order of spins or orbitals brings, so the crystal may be unstable against one.", "The values with spin–orbit coupling rest on a further run, with no atom moved and the spins started along c. All the others leave it out.", "The hull is built from a list of measured and predicted phases of these elements, in the same method. Most of those were relaxed by a learned potential and then loosely by DFT, which in a few left the potential's cell as it was.", "In our tests the cohesive energies of 22 transition metals missed by 0.4 eV per atom on average, and a compound carries its elements' errors in proportion.", "The states at the Fermi level are averaged over about 0.1 eV.", "A label such as Fe1 counts that element's sites, in the structure's order.", "Our list of phases has no other structure of this formula, so none was compared.", "Without a U, r²SCAN can turn an insulating sulfide or selenide with moments into a metal, as r²SCAN did GaV₄S₈ in our tests, though most such metals had no gap in HSE06 either.", "r²SCAN can give a metal moments that are too large, or that the real one lacks, and can choose the wrong order."], "structure": {"cell": {"a": 5.7, "b": 3.73, "c": 6.707, "beta": 100.08}, "sites": [["Fe", "1a", 0, 0, 0], ["Fe", "1b", 0.4491, 0.5, 0.4524], ["Te", "1a", 0.1831, 0, 0.6201], ["Te", "1a", 0.7548, 0, 0.3373], ["Te", "1b", 0.6866, 0.5, 0.8362], ["S", "1b", 0.2236, 0.5, 0.1362]], "relaxed_in": "r²SCAN", "before_relaxation": {"source": "a calculated one from the Open Quantum Materials Database", "space_group": "Pm", "cell": {"a": 5.088, "b": 3.78, "c": 6.06, "beta": 92.43}, "sites": [["Fe", "1a", 0, 0, 0], ["Fe", "1b", 0.4685, 0.5, 0.4749], ["Te", "1a", 0.204, 0, 0.6284], ["Te", "1a", 0.7481, 0, 0.3458], ["Te", "1b", 0.7054, 0.5, 0.858], ["S", "1b", 0.2553, 0.5, 0.1325]]}}, "values": {"formation_energy_eV_per_atom": -0.101, "energy_above_hull_meV_per_atom": 127, "cohesive_energy_eV_per_atom": 3.28, "band_gap_eV": 0.0, "states_at_fermi_level_per_eV_per_atom": 0.59, "unenhanced_sommerfeld_coefficient_mJ_per_K2_per_mol_of_atoms": 1.4, "density_g_per_cm3": 6.23, "volume_Å3_per_atom": 23.4, "magnetic_order": "ferrimagnetic", "kind_of_order_is_decided_in_this_method": true, "net_moment_μB_per_formula_unit": 0.23, "formation_energy_with_spin_orbit_eV_per_atom": -0.101, "band_gap_with_spin_orbit_eV": 0.0, "states_at_fermi_level_with_spin_orbit_per_eV_per_atom": 0.61, "dimensions_of_bonding": 3, "is_polar": true, "nearest_neighbours_Å": {"Fe–S": 2.28, "Fe–Te": 2.68}, "neighbours": {"Fe1": "2 S at 2.35 Å (105° apart) and 4 Te (2 at 2.68, 1 at 2.86 and 1 at 2.92 Å) [FeS₂Te₄ octahedron, angles 83 to 105°]", "Fe2": "1 S at 2.28 Å and 5 Te (1 at 2.69, 2 at 2.75 and 2 at 2.76 Å) [FeSTe₅ octahedron, angles 80 to 97°]", "Te1": "3 Fe (2 at 2.76 and 1 at 2.92 Å) and 1 Te at 2.82 Å", "Te2": "3 Fe (2 at 2.75 and 1 at 2.86 Å) and 1 Te at 2.82 Å", "Te3": "3 Fe (2 at 2.68 and 1 at 2.69 Å)", "S": "3 Fe (1 at 2.28 and 2 at 2.35 Å)"}, "shortest_distances_of_other_pairs_Å": {"Fe–Fe": 3.73}, "lowest_mixture_of_other_formulas": [{"formula": "FeS", "space_group": "P4/nmm", "share_of_atoms": 0.333, "formation_energy_eV_per_atom": -0.55, "structure_is_from": "the Materials Project"}, {"formula": "FeTe", "space_group": "Cmme", "share_of_atoms": 0.333, "formation_energy_eV_per_atom": -0.134, "structure_is_from": "the Materials Project"}, {"formula": "Te", "share_of_atoms": 0.333}], "energy_above_that_mixture_meV_per_atom": 127}, "notes_on_the_results": {"notes": ["Through its 4 Te and 2 S, Fe1 shares edges with 2 Fe, and corners with 8 Fe (Fe–S/Te–Fe 123 to 131°). Through its 5 Te and 1 S, Fe2 shares edges with 2 Fe, and corners with 8 Fe (Fe–S/Te–Fe 123 to 131°).", "The formation energy is relative to ferromagnetic bcc Fe, trigonal Te and orthorhombic S₈."]}, "run_times": {"relaxation_and_ground_state": ["The learned potential PET-OMat, first guess at the structure, which DFT may not use (6 atoms): 11 s on 4 vCPUs (AMD EPYC).", "r²SCAN single point, 19 runs (6 atoms): from 15 s (96 k-points, light settings) to 71 s (288 k-points, spin-polarised, light settings) on 4 vCPUs (Intel Xeon), summing to 14 min.", "r²SCAN single point, 14 runs (spin-polarised): from 16 s (12 atoms, 120 k-points, light settings) to 59 s (6 atoms, 648 k-points) on 16 vCPUs (Intel Xeon), summing to 7.2 min.", "r²SCAN relaxation (6 atoms, 160 k-points, 7 steps): 37 s on 4 vCPUs (Intel Xeon).", "r²SCAN relaxation, 6 runs (6 atoms, spin-polarised): from 37 s (280 k-points, 4 steps) to 1.9 min (280 k-points, 11 steps) on 16 vCPUs (Intel Xeon), summing to 6.9 min.", "r²SCAN single point with band energies (6 atoms, 648 k-points, bands at 427 k-points, spin-polarised): 71 s on 16 vCPUs (Intel Xeon).", "r²SCAN single point with density of states (6 atoms, 150 k-points, 1,200-point k-mesh for the density of states, spin-polarised): 27 s on 16 vCPUs (Intel Xeon).", "r²SCAN+SOC single point with density of states (6 atoms, 150 k-points, 1,200-point k-mesh for the density of states): 2.7 min on 16 vCPUs (Intel Xeon).", "Together these used 5.9 vCPU-hours."]}}